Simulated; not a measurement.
{"formula": "Cu2Ga2SeS3", "space_group": "C2", "property": "point defect", "of": {"defect": "Mg on Ga's site"}, "method": {"name": "HSE06 supercell at one k-point, with the atoms held where r²SCAN left them after a search in PBEsol, and corrected for its size", "program": "VASP 6.6.1, with our DFT code for the band gap and the permittivities, and pydefect 0.10.1 for the correction", "known_error": "Only two deep acceptors' levels were checked, which were 0.06 and 0.13 eV deeper than measured."}, "notes": ["Charges from +1 to −1 were calculated, in a supercell of 48 atoms whose images lie 10.0 Å apart. There, at one mean-value k-point, away from Γ, VASP relaxed eight defect structures with PBEsol, and then, with r²SCAN, the best at each charge that the defect held. A relaxation stops, often at its first step in the second functional, once it is predicted to gain under 4 meV more in the first or 8 meV in the second, and that gain is counted. One that runs out of steps may have up to 50 meV left. The size correction (after Kumagai and Oba) uses a static permittivity of 9.9 to 10.7 by axis.", "Only the nearest neighbours are listed, so longer bonds may be left out.", "A shallow level's depth isn't the hybrid's own, since the model takes its mass and permittivity from the study in r²SCAN.", "The remaining notes are on the crystal's structure and ground state.", "r²SCAN puts Cu's and Ag's filled d levels too high, so such a compound's gap is typically 0.6 to 1.1 eV too narrow, and can close."], "caution": "Some of these results are doubtful; see the notes after them.", "structure": {"cell": {"a": 11.926, "b": 5.38, "c": 5.397, "beta": 116.67}, "sites": [["Cu", "4c", 0.1324, 0, 0.8679], ["Ga", "4c", 0.1267, 0.4804, 0.3825], ["Se", "2a", 0, 0.7444, 0], ["S", "2b", 0, 0.2353, 0.5], ["S", "4c", 0.2498, 0.2355, 0.2522]], "relaxed_in": "r²SCAN", "starting_structure": "a calculated one from the Open Quantum Materials Database"}, "values": {"host_band_gap_eV": 1.93, "stable_charges": [0, -1], "transition_levels": [{"charges": "0/-1", "above_valence_band_eV": 0.07, "below_conduction_band_eV": 1.86, "kind": "shallow acceptor"}]}, "ground_state": {"method": "r²SCAN", "program": "our DFT code", "energy_above_hull_meV_per_atom": 5, "magnetic_order": "none"}, "notes_on_the_results": {"notes": ["VASP then ran HSE06 on two of the defect's structures and on the perfect cell, with the atoms held. Those are the states that were stable in r²SCAN or might become so, and the hybrid hasn't tested any other charge. The valence-band top is the perfect cell's highest level, moved by r²SCAN's step from its k-point to the true top, and the gap of 1.9 eV is HSE06's by our DFT code.", "As the Fermi level rises through the gap, the defect's charge goes from 0 to −1. (0/−1) is shallow: no deeper state of its hole was found, and a hydrogen-like model with a calculated band mass of 0.53 free-electron masses binds it by roughly 0.069 eV. No positive state was found to be stable in the gap.", "Counting from the valence-band top, the study from r²SCAN's energies, in the same gap, has (0/−1) shallow, about 0.069 eV from the valence-band top by a hydrogen-like model.", "At a charge of −1, it has 3 S at 2.39 Å and 1 Se at 2.50 Å, where Ga had 3 S at 2.30 Å and 1 Se at 2.40 Å.", "In HSE06 some of the charge is in a band at a charge of 0, so that state is left out.", "These further numbers aren't settled. A state at a charge of 0 isn't counted, since some of the charge is in a band. If it is counted, then by HSE06's own states, at 0 and −1, (0/−1) lies 0.15 eV above the valence-band top. The energy of so spread a hole depends on the cell. At its one k-point, the perfect crystal's highest filled level lies 0.22 eV below the valence-band top, and the hole gains up to 0.14 eV by exchange with itself."]}, "run_times": {"this_property": ["Our DFT code, r²SCAN single point (8 atoms, 60 k-points): 6 s on 4 vCPUs (AMD EPYC).", "Our DFT code, HSE06 single point (8 atoms, 5×5×5 k-mesh): 72 s on 16 vCPUs (AMD EPYC).", "Our DFT code, r²SCAN single point with band energies (8 atoms, 128 k-points, bands at 4 k-points): 9 s on 4 vCPUs (AMD EPYC).", "Our DFT code, r²SCAN DFPT Γ-point phonons, permittivity and Born charges with their ground state (8 atoms, 128 k-points, 432-point k-mesh for the density and further k-points of its own for the field's response): 2.0 min on 16 vCPUs (AMD EPYC).", "pydefect, finite-size charge corrections, 8 runs: 2 to 3 s each on 4 vCPUs (AMD EPYC), summing to 17 s.", "Its runs, timed or not, include those on the perfect crystal, and the semilocal search for the defect's structures."]}}